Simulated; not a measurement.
{"formula": "Sr2YCu2MnO7", "space_group": "Ima2", "property": "piezoelectric response", "method": {"name": "r²SCAN+U (U = 1.7 eV on Mn), from the Berry phases and stresses of strained cells, the Born charges and the vibrations at Γ, at 0 K, with those charges from Berry phases, and with the electronic permittivity in PBEsol+U (U = 7 eV on Cu and 3.9 eV on Mn), in its magnetic order and averaged over that order's domains", "program": "dft", "known_error": "In our tests of r²SCAN on three crystals like wurtzite, d₃₃ was 2 to 20% from the measured one, and a soft crystal's coefficients, or those whose electrons' and atoms' parts largely cancel, can be much further off; none of those tests was on a magnet."}, "notes": ["The coefficients are the independent ones of one structural domain, in Voigt's notation, with x along a and y in the plane of a and b. e is for a held strain, and d for a free crystal. Both change sign in the inverted crystal.", "The remaining notes are on the crystal's structure and ground state.", "r²SCAN binds monovalent Cu in oxides too weakly against divalent Cu and the metal, by about 0.1 eV for each Cu atom in our test against measurement. So it makes Cu₂O unstable against CuO and Cu, though the real one is stable.", "r²SCAN+U can choose the wrong magnetic order, or give one to a crystal that really has none."], "caution": "The crystal's structure or ground state is in some doubt; see the notes after the results.", "values": {"largest_longitudinal_e_C_per_m2": 0.24, "largest_longitudinal_d_pC_per_N": 1.8, "largest_shear_d_pC_per_N": 3.4, "size_of_hydrostatic_d_pC_per_N": 1.1, "largest_longitudinal_g_mV_m_per_N": 11.9, "largest_thickness_coupling_k2_percent": 0.2, "largest_shear_thickness_coupling_k2_percent": 0.4, "largest_clamped_film_e31f_C_per_m2": 0.41, "largest_harvesting_figure_GPa": 0.97, "e_C_per_m2": {"e15": -0.12, "e24": -0.11, "e31": -0.4, "e32": 0.1, "e33": 0.05}, "d_pC_per_N": {"d15": -2.3, "d24": -1.6, "d31": -2.5, "d32": 0.9, "d33": 0.5}, "elastic_constants_GPa": {"C11": 197, "C12": 69.0, "C13": 65.5, "C22": 251, "C23": 92.5, "C33": 258, "C44": 69.5, "C55": 51.4, "C66": 51.1}}, "structure": {"cell": {"a": 23.21, "b": 5.384, "c": 5.386}, "sites": [["Sr", "8c", 0.149, 0.0064, 0], ["Y", "4a", 0, 0, 0.0029], ["Cu", "8c", 0.0707, 0.5006, 0.0025], ["Mn", "4b", 0.25, 0.5666, 0.0451], ["O", "4b", 0.25, 0.5924, 0.3992], ["O", "8c", 0.0625, 0.2481, 0.7546], ["O", "8c", 0.0624, 0.7487, 0.7513], ["O", "8c", 0.1722, 0.0058, 0.4973]], "relaxed_in": "r²SCAN+U (U = 1.7 eV on Mn)", "starting_structure": "a calculated one from the Materials Project"}, "ground_state": {"method": "r²SCAN+U", "program": "dft", "energy_above_hull_meV_per_atom": 63, "magnetic_order": "ferrimagnetic"}, "notes_on_the_results": {"notes": ["Perturbation theory here doesn't take r²SCAN with spin, so the electronic permittivity, on which k² and g rest in part, is PBEsol+U's. HSE06 gave no electronic permittivity. In HSE06 the crystal doesn't keep its magnetic order. So PBEsol stood in for HSE06, with a U of 7 eV on Cu and 3.9 eV on Mn. In our tests PBEsol+U's value was 8 to 34% above HSE06's in seven magnets, and 81% in one with a narrow gap, so it doesn't compare well with another crystal's in HSE06.", "The longitudinal e is largest in size along (x, y, z) = (0.83, 0.00, 0.56), at −0.24 C/m². Of that, +0.16 comes from the electrons with the atoms held, and −0.40 from the atoms' shifts, to which the vibration at 217 cm⁻¹ (51% O and 27% Sr, by kinetic energy) gives −0.22.", "A plate's most nearly longitudinal thickness vibration has a coupling k² of up to 0.2%, with the plate's normal along (x, y, z) = (0.85, 0.00, 0.52). Along it, the static permittivity with the cell held is 16.6, and the stiffness against stretching is 190 GPa. A shear thickness vibration's k² is up to 0.4%, with the normal along (x, y, z) = (0.54, 0.00, 0.84). Its motion is along (x, y, z) = (0.92, 0.00, −0.39), with an e of 0.22 C/m² in size and a stiffness at zero field of 71.2 GPa. The static permittivity along that normal is 18.6.", "In a film that its substrate holds in the plane, the transverse coefficient e₃₁,f, which is the charge on its faces for a stretch in the plane, is up to 0.41 C/m² in size, with the film's normal along c. With that normal, e₃₁,f is −0.41 C/m² for a stretch along (x, y, z) = (1.00, 0.00, 0.00), against +0.08 for one across that. Of the −0.41, +0.28 comes from the electrons with the atoms held, and −0.69 from the atoms' shifts, to which the vibration at 110 cm⁻¹ (43% Sr, 27% O and 26% Mn, by kinetic energy) gives −0.35. The harvesting figure e₃₁,f²/ε is up to 0.97 GPa, with the normal along c, where the film's relative permittivity is 20.0.", "In size, the largest longitudinal d is 1.8 pC/N, along (x, y, z) = (0.84, 0.00, 0.55). The largest voltage coefficient g of a plate with electrodes on its faces, which is d over the free crystal's permittivity, both along its normal, is 11.9 mV m/N, along (x, y, z) = (0.85, 0.00, 0.52). The largest shear coefficient of any cut is 3.4 pC/N in size, with the field along c, and the shear in the plane normal to the field. The hydrostatic coefficient, which is the polarisation that an equal pressure on all sides gives, is 1.1 pC/N in size. For a field along the polar axis, in whichever sense gives the larger result, the least of the three principal strain coefficients is −0.9 pC/N.", "For comparison, the crystal was relaxed again and calculated wholly in PBEsol, with a U of 7 eV on Cu and 3.9 eV on Mn. Its volume there is 0.7% smaller. Its gap on the k-mesh is then 0.75 eV. That gives a largest longitudinal e of 0.20 C/m² and d of 1.8 pC/N. That relaxation, and any run in PBEsol with phonons or Berry phases, count in this record's times, but not in its values.", "The remaining notes are on the crystal's structure and ground state.", "The crystal has moments on Cu, which has no U, and in our tests on such compounds the gap in r²SCAN+U was typically a third of HSE06's."]}, "run_times": {"this_property": ["r²SCAN+U finite-difference Γ-point phonons with their ground state (26 atoms, 135 k-points, spin-polarised): 34 min on 16 vCPUs (AMD EPYC).", "r²SCAN+U single point with Berry-phase polarisation, 92 runs (26 atoms, spin-polarised): from 65 s (7×7×7 k-mesh) to 13 min (9×9×9 k-mesh) on 16 vCPUs, summing to 5.0 h.", "HSE06 single point (26 atoms, 25 k-points, spin-polarised): 10 min on 16 vCPUs (AMD EPYC).", "PBEsol+U single point, 2 runs (26 atoms, 25 k-points, spin-polarised): 20 to 22 s each on 4 vCPUs (AMD EPYC).", "PBEsol+U single point, 3 runs (26 atoms, spin-polarised): from 26 s to 84 s (both of those: 135 k-points) on 16 vCPUs, summing to 2.6 min.", "PBEsol+U search for the lowest filling of the orbitals (26 atoms, 9 k-points, spin-polarised, light settings): 14 s on 4 vCPUs (AMD EPYC).", "PBEsol+U single point with band energies, 4 runs (26 atoms, 135 k-points, spin-polarised): from 35 s (bands at 30 k-points) to 81 s (bands at 35 k-points) on 16 vCPUs, summing to 4.2 min.", "PBEsol+U DFPT permittivity and Born charges with their ground state (26 atoms, 135 k-points, further k-points of its own for the field's response, spin-polarised): 8.3 min on 16 vCPUs (Intel Xeon).", "PBEsol+U relaxation (26 atoms, 60 k-points, spin-polarised, 6 steps): 73 s on 16 vCPUs (Intel Xeon).", "PBEsol+U DFPT Γ-point phonons, permittivity and Born charges with their ground state (26 atoms, 135 k-points, further k-points of its own for the field's response, spin-polarised): 31 min on 16 vCPUs (Intel Xeon).", "PBEsol+U single point with Berry-phase polarisation, 9 runs (26 atoms, 9×9×9 k-mesh, spin-polarised): 2.2 to 11 min each on 16 vCPUs, summing to 53 min.", "Together these used 118 vCPU-hours."]}}